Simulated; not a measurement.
{"formula": "BaSrMgZn", "space_group": "P4mm", "property": "optical response and colour of a metal", "method": {"name": "r²SCAN", "program": "dft", "known_error": "In our tests on 21 metals, its reflectance near 633 nm missed the measured one by 4 percentage points in the median, but by 19 to 28 in copper, TiN and AuAl₂, and in an earlier test by 38 in VN."}, "notes": ["The spectrum is that of independent particles, without local fields or spin–orbit coupling. The free electrons' damping isn't calculated, but taken as 0.1 eV. The transitions between bands are smeared by 0.1 eV, and their lifetimes, which would smooth peaks and dips, are left out.", "A reflectance is a flat surface's at normal incidence, and the colour is that of its mirror reflection in daylight. They and ε are means over polarisations. The film is free-standing and has that mean ε, and the sunlight is AM1.5G. The sphere is far smaller than the wavelength, and a value for a range is a mean over photon energy. The dip is the lowest clear local minimum from 390 to 750 nm, and its place is only rough.", "The lowest plasmon is taken as the first energy at which ε₁ rises through zero with an ε₂ under 2, or under 5 if that zero is sharp. The strongest peak of energy loss can lie far higher. Over 8 eV ε₁ often grazes zero, so the plasmon can be many eV wide, and another zero could have counted. Its energy hasn't been tested against measurement."], "structure": {"cell": {"a": 4.054, "c": 8.536}, "sites": [["Ba", "1a", 0, 0, 0], ["Sr", "1a", 0, 0, 0.4502], ["Mg", "1b", 0.5, 0.5, 0.7087], ["Zn", "1b", 0.5, 0.5, 0.244]], "relaxed_in": "r²SCAN", "starting_structure": "a calculated one from the Alexandria database"}, "values": {"unscreened_plasma_energy_of_free_electrons_eV": 3.51, "least_unscreened_plasma_energy_over_polarisations_eV": 2.69, "polarisation_of_plasmon_and_onset": "across c", "lowest_plasmon_eV": 8.52, "interband_onset_eV": null, "reflectance_percent": {"450 nm": 57, "550 nm": 59, "633 nm": 54, "650 nm": 54}, "permittivity_at_633_nm": {"ε1": -4.2, "ε2": 12}, "dip_in_reflectance": {"wavelength_nm": 650, "reflectance_percent": 54}, "interband_ε2": {"0.5 eV": 85, "0.75 eV": 52, "1 eV": 23, "1.25 eV": 13, "1.5 eV": 10, "2 eV": 12, "3 eV": 5.8, "5 eV": 2.1}, "plasmonic_quality_−ε1/ε2_at_633_nm": 0.36, "colour_CIELAB": {"L*": 81, "a*": -5, "b*": 1, "C*": 5}, "sunlight_absorbed_by_an_opaque_piece_percent": 36, "daylight_through_a_10_nm_film_percent": 36, "width_of_hyperbolic_range_eV": 0.0, "absorption_of_a_small_sphere_in_water_um2_per_um3": {"400 to 700 nm": 33, "700 to 1350 nm": 8.3}, "mean_interband_ε2_from_800_to_2500_nm": 32}, "ground_state": {"method": "r²SCAN", "program": "dft", "energy_above_hull_meV_per_atom": 45, "magnetic_order": "none"}, "notes_on_the_results": {"notes": ["The free electrons' plasma energy is 3.51 eV (3.8 across c and 2.7 along c). The plasmon is given for light polarised across c, where the crystal conducts best. With the transitions between bands, the lowest plasmon lies at 8.52 eV, where that polarisation's ε₁ rises through zero and ε₂, with the free electrons' part, is 0.51.", "For light polarised across c, the ε₂ of the transitions between bands is already over 1 at 0.3 eV, the lowest energy that is looked at, so no onset is given. A clear window, in which it stays under 1 just above the plasmon, is looked for only where the plasmon lies under 5 eV.", "Between 0.5 and 5 eV, a small sphere of it in water absorbs with its most prominent peak at 4.91 eV, where its cross-section for each volume is 163 μm² per μm³ and ε is −2.2 + 2.2i for the polarisation that absorbs most. The sphere's plasmon needs ε₁ near −3.5 and a small ε₂."]}, "run_times": {"this_property": ["r²SCAN single point with independent-particle optics (4 atoms, 432 k-points, 71 bands, k·p interpolation between the k-points): 46 s on 4 vCPUs (AMD EPYC)."]}}